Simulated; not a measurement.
{"material": "amorphous Sc₀.₆Ga₀.₄O₁.₅ on monolayer WSe₂", "family": "amorphous insulators on monolayer channels", "design": {"channel": "WSe2", "host": "Sc", "guest": "Ga", "share": 0.4, "nitrogen": 0}, "what": "one periodic stack of amorphous Sc₀.₆Ga₀.₄O₁.₅ and monolayer WSe₂, with two interfaces", "formula": "Ga21Sc31W12H8O82Se24", "method": "A stack is periodic, with one perfect trigonal prismatic sheet of 12 formula units between the two faces of a film of the insulator. The film was melted and quenched alone by the learned potential PET-MAD, with every mass set to 25 u, and four hydrogens on each face, which extra anions balance (two H₂O in an oxide). Restraints kept it within 21 Å, the anions apart, and each hydrogen on an anion near its face. That potential, with D3's dispersion, laid the sheet on the film and set the stack's height. Then r²SCAN+rVV10 relaxed its atoms for up to about eight steps at Γ, and r²SCAN at one other k-point lined up the sheet and the film's middle by the potentials at their atoms. The insulator's edges are medians over 6 cells of the glass alone, which PET-MAD quenched and r²SCAN relaxed. They are from PBE0 with 1/ε∞ of exact exchange, in one snapshot of PET-MAD's zero-point and 300 K vibrations. The sheet is cut from the 2H crystal, as r²SCAN+rVV10 relaxes that. Its edges are the free sheet's in HSE06, each moved as spin–orbit coupling moves r²SCAN's. The code is our DFT code, but for the crystal, the spin–orbit shifts and the glass's ε∞, which are VASP's.", "check_against_measurements": {"summary": "This method failed its check, against 20 barriers for holes by photoemission on MoS₂ and WS₂ of one or more layers. A change of insulator was 1.31 eV off (root mean square), where 0.5 was allowed and predicting no change gives 1.28. The values were 1.0 eV off, and the worst, one each of TiO₂ and ZnO, 2.5 eV. Three changes of channel on silica were 0.95 eV off, against 0.57. Six conduction edges by internal photoemission were from 0.4 eV too low to 1.4 eV too high. These figures are from before hydrogen was tethered to the anions in the melt. The channel's gap, which the barrier for electrons subtracts, is unchecked, as are the density, the permittivity and the bonds.", "properties": {}}, "caveats": ["The barriers rest on the dipoles of the film's faces, which the potential and the assumed amount of hydrogen set, and the standard errors leave that out. The potential feels no long-range field, and nothing keeps a film unpolarised. So a stack's barriers are for the film's middle, between faces whose own can differ by 2 eV. An insulator that is grown on a sheet may meet it quite differently, and its screening of the sheet's gap isn't included.", "A stack has a gap if r²SCAN gives it over 0.3 eV at its one k-point. The others are averaged in, and the mean is unsound if they are the majority.", "By our own rule, a cell is partly crystallised if its cations' strongest Bragg peak is over half a perfect crystal's. Glassy ones have 0.15 to 0.4 of it, and some lie between.", "The hybrid's gaps of these glasses can miss those of real films by about 2 eV either way. Silica's is 9.9 eV against a measured 8.9 (Afanas'ev and Stesmans, 2000).", "The quick quench leaves defects in some films, such as molecules of water, or silicon with under four anions."], "this_stack": {"electron_barrier_ev": 1.234, "hole_barrier_ev": 2.424, "r2scan_gap_at_one_k_point_ev": 2.256}, "mean_of_all_stacks": {"electron_barrier_ev": 1.123, "hole_barrier_ev": 2.538, "percent_with_a_gap": 100.0}, "partly_crystallised": false, "strongest_bragg_peak_of_the_cations": 0.281, "closest_pair_across_without_hydrogen": {"atoms": "Se–O", "angstrom": 3.02}, "hydrogens_on_no_anion": 0, "oxygens_with_two_or_more_hydrogens": 0, "quench_ps": 14.7, "structure_from_learned_potential": {"lattice_angstrom": [[11.424, 0.0, 0.0], [-5.712, 9.894, 0.0], [0.0, 0.0, 23.955]], "sites_fractional": [["W", 0.1339, 0.6478, 0.0684], ["Se", 0.8019, 0.3162, 0.9994], ["Se", 0.8002, 0.3157, 0.1386], ["W", 0.3005, 0.982, 0.0683], ["Se", 0.9678, 0.6495, 0.9998], ["Se", 0.9683, 0.6493, 0.1382], ["W", 0.133, 0.1487, 0.0698], ["Se", 0.8006, 0.8172, 0.0004], ["Se", 0.8013, 0.8165, 0.139], ["W", 0.3001, 0.4815, 0.0696], ["Se", 0.9676, 0.1492, 0.9998], ["Se", 0.9673, 0.1495, 0.1395], ["W", 0.467, 0.8153, 0.0686], ["Se", 0.1334, 0.4807, 0.9998], ["Se", 0.1341, 0.4828, 0.1388], ["W", 0.4674, 0.3165, 0.0685], ["Se", 0.1335, 0.9828, 0.9996], ["Se", 0.1353, 0.9823, 0.1386], ["W", 0.6351, 0.6496, 0.0695], ["Se", 0.2985, 0.3143, 0.0004], ["Se", 0.3014, 0.3156, 0.1388], ["W", 0.8014, 0.9835, 0.0695], ["Se", 0.4682, 0.6483, 0.0004], ["Se", 0.4675, 0.6497, 0.1385], ["W", 0.635, 0.1502, 0.0685], ["Se", 0.3009, 0.815, 0.9988], ["Se", 0.2993, 0.8145, 0.1369], ["W", 0.8013, 0.4823, 0.069], ["Se", 0.4678, 0.1494, 0.9991], ["Se", 0.4672, 0.1498, 0.1371], ["W", 0.9676, 0.8166, 0.0693], ["Se", 0.635, 0.4834, 0.9996], ["Se", 0.6343, 0.482, 0.1383], ["W", 0.9671, 0.3153, 0.0695], ["Se", 0.6346, 0.9827, 0.9994], ["Se", 0.6336, 0.9829, 0.1377], ["O", 0.1099, 0.0779, 0.3402], ["Ga", 0.5054, 0.6059, 0.5032], ["O", 0.6903, 0.9568, 0.448], ["O", 0.38, 0.5778, 0.663], ["Sc", 0.5738, 0.9295, 0.5199], ["Ga", 0.4266, 0.2377, 0.7024], ["Sc", 0.1452, 0.2634, 0.3671], ["O", 0.8996, 0.3097, 0.7973], ["O", 0.4226, 0.9682, 0.2384], ["Ga", 0.1049, 0.7396, 0.3553], ["O", 0.7334, 0.9922, 0.5765], ["Sc", 0.5848, 0.6474, 0.6812], ["Sc", 0.4421, 0.3232, 0.5828], ["O", 0.242, 0.9374, 0.6071], ["O", 0.4652, 0.4072, 0.6656], ["O", 0.3913, 0.5007, 0.4447], ["O", 0.134, 0.8654, 0.7992], ["Ga", 0.0496, 0.5112, 0.5316], ["O", 0.8745, 0.7372, 0.8844], ["Ga", 0.1568, 0.0316, 0.6309], ["Ga", 0.7356, 0.7387, 0.8386], ["O", 0.0501, 0.9002, 0.6868], ["O", 0.4075, 0.4057, 0.8825], ["O", 0.3013, 0.5638, 0.882], ["O", 0.1882, 0.3497, 0.6093], ["O", 0.1938, 0.968, 0.4742], ["Sc", 0.315, 0.6871, 0.7144], ["O", 0.875, 0.603, 0.4322], ["O", 0.7382, 0.0221, 0.7797], ["O", 0.0945, 0.3836, 0.717], ["O", 0.5051, 0.012, 0.5785], ["O", 0.4828, 0.235, 0.5089], ["Sc", 0.6067, 0.1227, 0.4244], ["O", 0.9008, 0.4079, 0.4915], ["O", 0.2751, 0.456, 0.3463], ["O", 0.552, 0.6927, 0.314], ["Ga", 0.8203, 0.1637, 0.3209], ["O", 0.5978, 0.767, 0.856], ["Sc", 0.4801, 0.3159, 0.4271], ["O", 0.314, 0.7541, 0.6329], ["O", 0.9388, 0.8191, 0.5171], ["Sc", 0.7075, 0.1861, 0.7596], ["O", 0.1268, 0.2831, 0.8452], ["O", 0.8628, 0.8252, 0.7846], ["O", 0.2777, 0.8931, 0.3478], ["O", 0.6229, 0.5557, 0.8204], ["Ga", 0.4533, 0.5541, 0.3653], ["Sc", 0.2719, 0.3775, 0.6873], ["O", 0.5576, 0.0818, 0.8106], ["O", 0.2047, 0.5117, 0.5092], ["Sc", 0.8722, 0.1453, 0.4615], ["Sc", 0.0467, 0.7635, 0.4694], ["O", 0.2223, 0.5869, 0.7851], ["O", 0.0238, 0.1938, 0.5218], ["Sc", 0.2373, 0.5457, 0.4215], ["Sc", 0.0557, 0.0194, 0.5096], ["Sc", 0.3562, 0.0353, 0.5334], ["O", 0.2409, 0.1477, 0.56], ["Ga", 0.8376, 0.956, 0.7493], ["Sc", 0.2236, 0.3387, 0.4986], ["O", 0.7732, 0.7838, 0.3795], ["O", 0.4253, 0.7187, 0.3995], ["Ga", 0.0217, 0.2592, 0.7788], ["Sc", 0.7906, 0.6525, 0.561], ["O", 0.6687, 0.6254, 0.4878], ["O", 0.8789, 0.5859, 0.7831], ["Ga", 0.2384, 0.675, 0.8523], ["O", 0.7169, 0.5792, 0.7001], ["Ga", 0.996, 0.725, 0.8338], ["O", 0.28, 0.1245, 0.8186], ["O", 0.4089, 0.8746, 0.7389], ["O", 0.8141, 0.0019, 0.3332], ["Ga", 0.9711, 0.3776, 0.6595], ["O", 0.601, 0.3165, 0.7419], ["Sc", 0.6408, 0.8626, 0.3733], ["Sc", 0.228, 0.0393, 0.3913], ["Sc", 0.0136, 0.5101, 0.7688], ["O", 0.6905, 0.1857, 0.2883], ["Sc", 0.6945, 0.3883, 0.653], ["O", 0.7678, 0.3002, 0.5986], ["Sc", 0.309, 0.5884, 0.588], ["O", 0.8139, 0.2234, 0.3948], ["O", 0.5429, 0.9754, 0.362], ["O", 0.5771, 0.4934, 0.3798], ["O", 0.6277, 0.0917, 0.6843], ["Ga", 0.7985, 0.8998, 0.6152], ["Sc", 0.9308, 0.7053, 0.7051], ["O", 0.0123, 0.1016, 0.7573], ["Sc", 0.4972, 0.0739, 0.3049], ["O", 0.0577, 0.6126, 0.858], ["Ga", 0.9368, 0.9467, 0.37], ["O", 0.6721, 0.3334, 0.4334], ["O", 0.6989, 0.1493, 0.499], ["O", 0.2695, 0.2318, 0.4291], ["O", 0.2279, 0.1754, 0.684], ["O", 0.9155, 0.6562, 0.6232], ["O", 0.9011, 0.1946, 0.6439], ["Ga", 0.7112, 0.1213, 0.6164], ["Ga", 0.0293, 0.1954, 0.5986], ["O", 0.6851, 0.7163, 0.6014], ["O", 0.9729, 0.0434, 0.4372], ["O", 0.3447, 0.3978, 0.7698], ["O", 0.4331, 0.9561, 0.4666], ["Sc", 0.4445, 0.5727, 0.8187], ["O", 0.0774, 0.5097, 0.608], ["O", 0.8509, 0.3998, 0.7027], ["O", 0.4926, 0.2082, 0.6347], ["Sc", 0.1414, 0.0208, 0.7531], ["Ga", 0.6911, 0.4916, 0.7683], ["Sc", 0.123, 0.7229, 0.6198], ["O", 0.9881, 0.0117, 0.6001], ["Sc", 0.4245, 0.9797, 0.6606], ["O", 0.0055, 0.2705, 0.3053], ["Ga", 0.2918, 0.2823, 0.8307], ["Ga", 0.372, 0.8481, 0.4018], ["O", 0.1008, 0.6911, 0.5336], ["O", 0.091, 0.342, 0.4289], ["O", 0.4425, 0.1555, 0.3782], ["O", 0.3739, 0.8471, 0.852], ["Sc", 0.3583, 0.9875, 0.8018], ["O", 0.0899, 0.6595, 0.7053], ["O", 0.4675, 0.727, 0.536], ["O", 0.988, 0.5617, 0.331], ["O", 0.3424, 0.0545, 0.723], ["Sc", 0.5484, 0.887, 0.8025], ["O", 0.5053, 0.7009, 0.7522], ["O", 0.0399, 0.8444, 0.385], ["O", 0.6593, 0.448, 0.5745], ["O", 0.399, 0.4586, 0.5487], ["Sc", 0.6977, 0.3178, 0.5235], ["O", 0.1672, 0.6839, 0.4174], ["O", 0.7483, 0.8609, 0.6875], ["Sc", 0.8643, 0.4269, 0.4116], ["Ga", 0.7337, 0.6305, 0.4169], ["H", 0.9416, 0.5504, 0.2961], ["H", 0.4927, 0.9695, 0.2155], ["H", 0.0358, 0.3614, 0.293], ["H", 0.6245, 0.6826, 0.2987], ["H", 0.491, 0.4042, 0.8833], ["H", 0.8484, 0.6733, 0.9149], ["H", 0.3432, 0.585, 0.9185], ["H", 0.1543, 0.3691, 0.8637]]}, "structure_after_r2scan": {"lattice_angstrom": [[11.424, 0.0, 0.0], [-5.712, 9.894, 0.0], [0.0, 0.0, 23.955]], "sites_fractional": [["W", 0.0957, 0.6177, 0.0719], ["Se", 0.7617, 0.2845, 0.0024], ["Se", 0.7616, 0.2842, 0.1424], ["W", 0.2617, 0.9509, 0.0722], ["Se", 0.9278, 0.6173, 0.0031], ["Se", 0.929, 0.6176, 0.142], ["W", 0.095, 0.1178, 0.0726], ["Se", 0.7613, 0.7846, 0.0032], ["Se", 0.7626, 0.7855, 0.1427], ["W", 0.261, 0.4503, 0.0728], ["Se", 0.9286, 0.118, 0.0026], ["Se", 0.9284, 0.1182, 0.1423], ["W", 0.4283, 0.7857, 0.0726], ["Se", 0.0951, 0.4505, 0.0024], ["Se", 0.0945, 0.4512, 0.1422], ["W", 0.4279, 0.2848, 0.0721], ["Se", 0.095, 0.9514, 0.0026], ["Se", 0.0958, 0.9513, 0.1423], ["W", 0.5964, 0.618, 0.0732], ["Se", 0.2604, 0.284, 0.0027], ["Se", 0.2617, 0.2842, 0.1425], ["W", 0.7621, 0.9515, 0.0723], ["Se", 0.4299, 0.6183, 0.0046], ["Se", 0.4283, 0.6182, 0.1425], ["W", 0.5953, 0.1185, 0.0723], ["Se", 0.2621, 0.7844, 0.002], ["Se", 0.2604, 0.7839, 0.1418], ["W", 0.7613, 0.4502, 0.0726], ["Se", 0.4284, 0.1181, 0.0023], ["Se", 0.4282, 0.1186, 0.1417], ["W", 0.9286, 0.7851, 0.0727], ["Se", 0.5957, 0.4518, 0.0029], ["Se", 0.5947, 0.4502, 0.1425], ["W", 0.928, 0.2845, 0.0723], ["Se", 0.5952, 0.9516, 0.0024], ["Se", 0.5966, 0.9525, 0.1416], ["O", 0.1212, 0.0856, 0.3387], ["Ga", 0.5154, 0.6142, 0.5022], ["O", 0.7032, 0.9652, 0.4474], ["O", 0.389, 0.5868, 0.6615], ["Sc", 0.5853, 0.9396, 0.5181], ["Ga", 0.4375, 0.2478, 0.7015], ["Sc", 0.1544, 0.2698, 0.3665], ["O", 0.9105, 0.3191, 0.7958], ["O", 0.4189, 0.9444, 0.2423], ["Ga", 0.1174, 0.7488, 0.3547], ["O", 0.7446, 0.0021, 0.5748], ["Sc", 0.5936, 0.6543, 0.68], ["Sc", 0.4544, 0.3339, 0.5818], ["O", 0.2524, 0.9481, 0.6054], ["O", 0.4766, 0.4183, 0.6646], ["O", 0.3992, 0.506, 0.4448], ["O", 0.1425, 0.8725, 0.7966], ["Ga", 0.058, 0.5173, 0.5313], ["O", 0.8882, 0.7533, 0.8835], ["Ga", 0.1677, 0.0422, 0.6297], ["Ga", 0.7471, 0.7476, 0.8375], ["O", 0.0626, 0.9105, 0.6856], ["O", 0.4157, 0.4116, 0.8834], ["O", 0.3093, 0.5693, 0.8798], ["O", 0.1978, 0.356, 0.6072], ["O", 0.2045, 0.9763, 0.4735], ["Sc", 0.3233, 0.6954, 0.7132], ["O", 0.8854, 0.6114, 0.4317], ["O", 0.7489, 0.0317, 0.7777], ["O", 0.1054, 0.392, 0.7158], ["O", 0.5174, 0.0235, 0.5772], ["O", 0.4942, 0.2451, 0.5074], ["Sc", 0.6162, 0.1339, 0.4218], ["O", 0.9115, 0.4144, 0.4898], ["O", 0.2852, 0.463, 0.3467], ["O", 0.5602, 0.7026, 0.3128], ["Ga", 0.8294, 0.1717, 0.3189], ["O", 0.6089, 0.7756, 0.8544], ["Sc", 0.4899, 0.3253, 0.4257], ["O", 0.3234, 0.7642, 0.6315], ["O", 0.9492, 0.8282, 0.5157], ["Sc", 0.7179, 0.1951, 0.7581], ["O", 0.1377, 0.2926, 0.8437], ["O", 0.8704, 0.8312, 0.7815], ["O", 0.2895, 0.9014, 0.3487], ["O", 0.6339, 0.564, 0.8202], ["Ga", 0.4632, 0.5654, 0.365], ["Sc", 0.2817, 0.3868, 0.6857], ["O", 0.5677, 0.0902, 0.8088], ["O", 0.2141, 0.5199, 0.509], ["Sc", 0.8836, 0.1563, 0.46], ["Sc", 0.0578, 0.7725, 0.4685], ["O", 0.229, 0.5964, 0.7837], ["O", 0.0321, 0.2021, 0.521], ["Sc", 0.2458, 0.5504, 0.4214], ["Sc", 0.0657, 0.028, 0.5081], ["Sc", 0.3676, 0.0456, 0.5323], ["O", 0.2523, 0.1593, 0.558], ["Ga", 0.8478, 0.9648, 0.7476], ["Sc", 0.2342, 0.3467, 0.5003], ["O", 0.7855, 0.7932, 0.3784], ["O", 0.4373, 0.725, 0.3998], ["Ga", 0.0324, 0.2683, 0.7779], ["Sc", 0.8016, 0.6613, 0.5598], ["O", 0.6781, 0.6322, 0.4866], ["O", 0.8893, 0.5954, 0.783], ["Ga", 0.2484, 0.6829, 0.8517], ["O", 0.7269, 0.5881, 0.6999], ["Ga", 0.0076, 0.735, 0.834], ["O", 0.2908, 0.1332, 0.8171], ["O", 0.4198, 0.8837, 0.7371], ["O", 0.8259, 0.0117, 0.3327], ["Ga", 0.9821, 0.3863, 0.659], ["O", 0.6119, 0.3255, 0.7404], ["Sc", 0.6539, 0.8725, 0.373], ["Sc", 0.2403, 0.0486, 0.3907], ["Sc", 0.0226, 0.5195, 0.7681], ["O", 0.6945, 0.186, 0.2872], ["Sc", 0.7059, 0.3983, 0.652], ["O", 0.7783, 0.3091, 0.5972], ["Sc", 0.321, 0.6025, 0.5869], ["O", 0.8231, 0.2326, 0.3928], ["O", 0.553, 0.9819, 0.3614], ["O", 0.5869, 0.5044, 0.379], ["O", 0.6381, 0.1011, 0.6829], ["Ga", 0.8077, 0.9081, 0.6139], ["Sc", 0.9402, 0.7169, 0.7056], ["O", 0.0226, 0.1102, 0.7564], ["Sc", 0.5013, 0.0722, 0.3025], ["O", 0.0688, 0.624, 0.8589], ["Ga", 0.9488, 0.9558, 0.3684], ["O", 0.6828, 0.344, 0.4317], ["O", 0.708, 0.1578, 0.4964], ["O", 0.2798, 0.2388, 0.4281], ["O", 0.24, 0.186, 0.6826], ["O", 0.9238, 0.6668, 0.6233], ["O", 0.9106, 0.2032, 0.6434], ["Ga", 0.7211, 0.1303, 0.615], ["Ga", 0.0373, 0.2026, 0.5979], ["O", 0.6952, 0.7246, 0.6001], ["O", 0.9853, 0.0543, 0.4353], ["O", 0.3563, 0.4056, 0.7689], ["O", 0.4443, 0.9653, 0.4655], ["Sc", 0.4564, 0.5808, 0.8181], ["O", 0.0878, 0.5188, 0.6076], ["O", 0.8616, 0.4094, 0.7015], ["O", 0.5037, 0.2191, 0.6335], ["Sc", 0.1528, 0.0311, 0.7523], ["Ga", 0.7011, 0.4997, 0.7679], ["Sc", 0.1303, 0.7325, 0.6194], ["O", 0.998, 0.0198, 0.5989], ["Sc", 0.4351, 0.9892, 0.6599], ["O", 0.0151, 0.2783, 0.3047], ["Ga", 0.3024, 0.2906, 0.8304], ["Ga", 0.3834, 0.8544, 0.4017], ["O", 0.1061, 0.6963, 0.5333], ["O", 0.0995, 0.3486, 0.4284], ["O", 0.4539, 0.1637, 0.3767], ["O", 0.3845, 0.8544, 0.8501], ["Sc", 0.3689, 0.9956, 0.8004], ["O", 0.0982, 0.668, 0.704], ["O", 0.4781, 0.7365, 0.5343], ["O", 0.9996, 0.5723, 0.3305], ["O", 0.3535, 0.0641, 0.7216], ["Sc", 0.5594, 0.8957, 0.8016], ["O", 0.513, 0.7071, 0.7514], ["O", 0.0518, 0.8531, 0.3845], ["O", 0.6708, 0.4572, 0.5735], ["O", 0.4104, 0.4693, 0.5489], ["Sc", 0.7081, 0.3264, 0.522], ["O", 0.1785, 0.6917, 0.417], ["O", 0.7565, 0.8698, 0.6861], ["Sc", 0.8754, 0.436, 0.41], ["Ga", 0.7449, 0.6398, 0.4158], ["H", 0.9586, 0.5598, 0.2942], ["H", 0.4551, 0.8885, 0.2303], ["H", 0.0487, 0.3684, 0.2905], ["H", 0.6311, 0.6923, 0.2959], ["H", 0.4998, 0.4112, 0.8852], ["H", 0.8664, 0.6965, 0.9164], ["H", 0.3487, 0.5837, 0.9167], ["H", 0.1645, 0.378, 0.8629]]}, "definitions": "The barrier for holes is the channel's valence edge less the insulator's, and that for electrons is the insulator's conduction edge less the channel's. By our own rule, the glass's valence edge passes over one filled level for every 20 anions, which in oxides usually puts it 0.2 to 0.7 eV under the highest, and with nitrogen can put it further. Its conduction edge passes over up to as many empty levels that are spread over fewer than ten atoms.", "run_times": ["r²SCAN and HSE06 on the channel in our DFT code, 2 runs (3 to 12 atoms): 24 to 45 s each on 16 vCPUs (AMD EPYC, Intel Xeon).", "melt, quench and vibrations of the glass with PET-MAD, 6 runs (115 atoms): 1,354 to 2,599 s each on 4 vCPUs (AMD EPYC, Intel Xeon).", "r²SCAN relaxation of the glass in our DFT code, 6 runs (115 atoms): 100 to 635 s each on 16 vCPUs (AMD EPYC, Intel Xeon).", "levels of the glass in our DFT code, once with HSE06 and twice with dielectric-dependent PBE0, 6 runs (115 atoms): 388 to 642 s each on 16 vCPUs (AMD EPYC).", "melt and quench of the film with PET-MAD, 16 runs (142 atoms): 1,538 to 1,865 s each on 4 vCPUs (AMD EPYC, Intel Xeon).", "relaxation of the sheet on the film with PET-MAD and D3, 16 runs (178 atoms): 248 to 851 s each on 4 vCPUs (AMD EPYC, Intel Xeon).", "r²SCAN+rVV10 relaxation of the stack in our DFT code, 16 runs (178 atoms): 82 to 169 s each on 16 vCPUs (AMD EPYC, Intel Xeon)."]}